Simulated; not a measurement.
{"material": "amorphous Ag₁₅Ge₉Te₅₆S₂₀", "nominal_atomic_percent": {"Ag": 15.0, "Ge": 9.0, "S": 20.0, "Te": 56.0}, "how_its_cells_were_made": "The learned potential PET-MAD-S 1.6 cooled 6 melts of about 100 atoms (starting temperature 1100 to 1300 K) at 12 to 14 K/ps, under 1 GPa and with its pressure corrected to DFT's, to 45% of their starting temperature, and then to 300 K in a few ps. VASP, in r²SCAN+rVV10 without spin, then relaxed each glass's atoms and volume at 0 K. The melts were cooled under a load, which was chosen to bring six trial glasses near their measured densities. So fast a quench leaves more disorder than a real glass has, and the composition may really crystallise or unmix.", "cell": "Number 6 of 6. One cell's values scatter about the glass's.", "atoms_in_the_cell": {"Ag": 16, "Ge": 9, "S": 20, "Te": 57}, "structure": {"method": "A learned potential's quench, last relaxed in r²SCAN+rVV10 by our DFT code.", "cubic_cell_side_angstrom": 14.52, "positions_angstrom": {"Ag": [[1.59, 12.78, 12.27], [1.94, 11.09, 9.9], [13.06, 14.49, 3.86], [3.41, 10.71, 5.35], [10.03, 4.27, 0.57], [8.92, 14.06, 0.08], [3.9, 0.77, 10.24], [9.27, 9.44, 7.85], [8.68, 8.07, 0.84], [1.46, 10.29, 13.92], [12.52, 7.12, 12.94], [8.5, 13.79, 2.9], [14.42, 9.84, 1.86], [10.47, 11.57, 6.12], [13.67, 14.38, 12.72], [2.69, 6.59, 5.45]], "Ge": [[5.97, 4.62, 8.81], [10.04, 9.73, 10.71], [11.4, 1.16, 5.6], [4.83, 7.44, 10.55], [13.87, 8.73, 4.91], [12.23, 6.42, 2.58], [4.94, 13.14, 3.34], [5.18, 13.98, 6.21], [14.32, 8.22, 8.73]], "S": [[6.97, 4.06, 3.5], [7.75, 4.22, 10.1], [3.42, 11.65, 2.7], [6.3, 13.78, 1.79], [3.91, 0.24, 4.54], [5.08, 4.91, 3.36], [12.93, 6.56, 9.34], [6.42, 8.15, 3.73], [1.71, 7.13, 8.19], [8.93, 10.91, 3.06], [13.04, 7.77, 1.03], [6.88, 2.2, 2.68], [12.64, 10.15, 3.75], [13.36, 6.53, 4.55], [11.74, 1.07, 7.85], [4.33, 5.31, 10.16], [13.39, 9.33, 7.04], [8.72, 10.11, 4.91], [14.47, 9.68, 10.36], [5.84, 12.08, 5.16]], "Te": [[3.56, 5.18, 14.11], [10.56, 7.37, 9.45], [9.03, 3.89, 7.93], [8.26, 11.43, 14.02], [7.09, 6.01, 6.88], [9.96, 7.89, 5.48], [3.24, 14.1, 14.31], [4.1, 7.79, 13.03], [12.08, 9.84, 12.49], [11.28, 11.33, 8.84], [9.97, 3.38, 4.99], [0.84, 0.4, 10.61], [1.03, 6.22, 0.39], [9.79, 2.03, 11.37], [2.93, 2.65, 1.68], [9.23, 14.05, 5.49], [7.11, 1.09, 6.84], [11.79, 1.07, 14.42], [9.64, 6.63, 2.96], [7.24, 12.1, 10.29], [0.8, 7.95, 12.64], [0.52, 1.66, 0.5], [11.17, 13.86, 1.97], [9.45, 13.42, 9.28], [13.13, 12.27, 5.47], [10.68, 13.98, 12.03], [7.32, 8.28, 10.66], [14.07, 12.08, 0.11], [4.03, 13.15, 8.4], [7.56, 6.79, 13.19], [5.35, 14.31, 12.4], [10.61, 10.08, 0.32], [4.71, 2.44, 8.16], [3.12, 3.88, 5.81], [1.14, 1.86, 6.86], [8.04, 2.22, 0.44], [12.39, 3.95, 1.93], [11.31, 5.17, 6.54], [1.77, 8.8, 4.04], [6.07, 2.48, 13.05], [3.52, 8.76, 8.63], [6.66, 10.27, 8.23], [1.77, 12.11, 7.21], [3.92, 11.31, 0.19], [0.74, 13.8, 1.97], [13.47, 4.45, 12.88], [5.23, 6.85, 1.92], [6.9, 10.16, 1.68], [12.21, 3.07, 10.65], [5.15, 8.17, 5.89], [4.09, 11.31, 11.66], [13.79, 14.17, 7.65], [1.58, 4.4, 3.48], [0.83, 4.61, 10.83], [10.07, 5.68, 12.75], [2.25, 2.5, 11.85], [13.99, 2.48, 4.63]]}}, "density": {"method": "The volume that VASP's r²SCAN+rVV10 gave after the learned potential's quench.", "known_error": "It was about 4% under the measured density in 32 chalcogenide glasses and films.", "g_per_cm3": 5.58}, "thermal_conductivity": {"method": "Calculated by the harmonic theory of Allen and Feldman, in r²SCAN+rVV10 without spin, by our plane-wave PAW DFT code. That relaxed the cell's atoms again at its volume, to 0.003 eV/Å, and found its force constants by perturbation theory, at 420 eV and Γ. They were interpolated to 4×4×4 wavevectors. The long-ranged forces of the Born charges are left out in this cell, where the filled and empty levels at that k-point, which may be a defect's, lie within 0.5 eV, and the levels there are smeared by 0.05 eV. A mode's diffusivity sums its couplings to the others by the heat flux, and we gave that sum's delta function a Gaussian's standard deviation of 0.31 meV, which is four spacings of the lower half of the modes. The modes have Bose–Einstein statistics, and the structure is frozen at every temperature. Anharmonicity, the long free paths of sound waves, any electrons' heat and a film's interfaces are left out.", "known_error": "It usually reads low, and it failed its check on changes. For about 35 chalcogenide glasses and films at room temperature, it gave a median of about 0.75 of the measured value, and 0.6 to 1.15 for eight in ten. Most bulk selenides read about 0.7, as did Ge₂Sb₂Te₅, the best-measured film, while one laboratory's films and two Te-rich glasses mostly read high. It followed the changes among bulk Ge–Ga–Se glasses, but among like tellurides it did worse than assuming none. Other temperatures are unchecked, and many such glasses soften or crystallise below 600 K.", "at_300_k_w_per_m_k": 0.152, "along_x_y_and_z_at_300_k_w_per_m_k": [0.158, 0.15, 0.148], "by_temperature_w_per_m_k": {"100 K": 0.142, "150 K": 0.148, "200 K": 0.15, "250 K": 0.151, "300 K": 0.152, "400 K": 0.153, "500 K": 0.153, "600 K": 0.153}}, "run_times": ["r²SCAN+rVV10 relaxation, perturbation theory and Allen–Feldman sums in our DFT code (102 atoms): 4,012 s on 16 vCPUs (AMD EPYC)."]}